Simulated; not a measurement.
{"formula": "NbPd2Pt2", "space_group": "C2/m", "property": "plasma frequency and Fermi velocity", "method": {"name": "r²SCAN", "program": "The DFT code and BoltzTraP2 26.3.1", "known_error": "In our tests on 28 metals, its plasma frequencies missed the measured ones by 13% in the median and were mostly too high, most of all in the magnets Fe and FeSn, at 1.7 and 2.6 times the measured."}, "notes": ["BoltzTraP2 interpolated the bands from 2008 irreducible k-points. The sums over the Fermi surface are at 300 K, without spin–orbit coupling. The plasma frequency is Drude's, unscreened. All electrons are taken to have one mean free path λ, which isn't calculated. Correlations that make electrons heavier are left out."], "values": {"plasma_frequency_eV": 3.71, "rms_fermi_velocity_1e5_m_per_s": 3.41, "resistivity_times_mean_free_path_1e-16_ohm_m2": 13.8, "lowest_plasma_frequency_eV": 3.52, "highest_plasma_frequency_eV": 4.02, "resistivity_times_mean_free_path_along_best_axis_1e-16_ohm_m2": 11.6, "resistivity_times_mean_free_path_along_worst_axis_1e-16_ohm_m2": 15.8}, "structure": {"cell": {"a": 8.856, "b": 3.907, "c": 6.242, "beta": 134.44}, "sites": [["Nb", "2a", 0, 0, 0], ["Pd", "4i", 0.2007, 0, 0.599], ["Pt", "4i", 0.3997, 0, 0.1944]], "relaxed_in": "r²SCAN", "starting_structure": "a calculated one from the Alexandria database"}, "ground_state": {"method": "r²SCAN", "program": "dft", "energy_above_hull_meV_per_atom": 65, "magnetic_order": "none"}, "notes_on_the_results": {"notes": ["The plasma frequency is 4.02 eV at 10° from c, 3.58 along b and 3.52 at 10° from the normal to the bc plane, with a root mean square of 3.71. On their own k-mesh, these sums have 0.70 states per eV and atom at the Fermi level.", "The resistivity times λ is 11.6 × 10⁻¹⁶ Ω m² at 9° from c, 14.5 along b and 15.8 at 9° from the normal to the bc plane, with a harmonic mean of 13.8."]}, "run_times": {"this_property": ["r²SCAN single point with band energies, 3 runs (5 atoms, 640 k-points): from 27 s (bands at 320 k-points) to 34 s (bands at 280 k-points) on 4 vCPUs (Intel Xeon), summing to 94 s.", "r²SCAN single point with band energies, 3 runs (5 atoms, 640 k-points): from 6 s to 7 s (both of those: bands at 1,004 k-points) on 16 vCPUs (AMD EPYC), summing to 20 s.", "BoltzTraP2, band interpolation and Boltzmann transport, 3 runs (5 atoms, 5 bands): from 7 s (280 irreducible k-points) to 31 s (2,008 irreducible k-points) on 4 vCPUs (Intel Xeon), summing to 46 s.", "Together these used 15 vCPU-minutes."]}}